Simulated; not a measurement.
{"formula": "MgCoZn", "space_group": "Imma", "property": "magnetic ground state among collinear orders", "method": {"name": "r²SCAN", "program": "dft", "known_error": "On metals of V to Ni other than oxides and halides in our tests, it told rightly whether a magnet has a net moment or is an antiferromagnet in 82 of 96, made strong magnets' net moments 14% too large on average, and gave moments to 13 of 22 that have no magnetic order. Its competing phases and elements may have used any of our builds. Put on one zero, their energies agreed within 0.13 meV per atom in nine of ten, but about one magnetic run in fifty ended in another state."}, "notes": ["The moments are spins alone, and a site's is that within a sphere whose radius is about 0.4 of its atom's shortest bond.", "Plain r²SCAN's moments in the antiferromagnetic metals that we tested were about right where the measured ones are large, but 1 to 2 μB too high where those are about 2 μB or less. Plain r²SCAN also gives moments, small or large, to many metals that have no magnetic order."], "caution": "Some of these results are doubtful; see the notes after them.", "structure": {"cell": {"a": 4.919, "b": 5.04, "c": 6.987}, "sites": [["Mg", "4e", 0, 0.25, 0.6165], ["Co", "4c", 0.25, 0.25, 0.25], ["Zn", "4a", 0, 0, 0]], "relaxed_in": "r²SCAN", "starting_structure": "a calculated one from the Materials Project"}, "values": {"magnetic_order": "antiferromagnetic", "kind_of_order_is_decided_in_this_method": true, "net_moment_μB_per_formula_unit": 0.0, "site_moments_μB": {"Mg": [0.06, -0.06, 0.0], "Co": [1.53, -1.53]}, "list_of_orders": [{"order": "parallel spins", "energy_meV_per_magnetic_atom": 0}, {"order": "the ground state's order (spins opposed in none of the Co–Co pairs at 2.44 Å, half at 4.32 Å, half at 4.96 Å, none at 5.00 Å and all at 7.05 Å)", "energy_meV_per_magnetic_atom": 8.7}, {"order": "spins opposed in none of the Co–Co pairs at 2.44 Å, all at 4.32 Å, all at 4.96 Å, none at 5.00 Å and none at 7.05 Å", "energy_meV_per_magnetic_atom": 11.3}, {"order": "spins opposed in none of the Co–Co pairs at 2.44 Å, half at 4.32 Å, half at 4.96 Å, all at 5.00 Å and none at 7.05 Å", "energy_meV_per_magnetic_atom": 19.4}, {"order": "spins opposed in all of the Co–Co pairs at 2.44 Å, none at 4.32 Å, all at 4.96 Å, none at 5.00 Å and none at 7.05 Å", "energy_meV_per_magnetic_atom": 249}]}, "ground_state": {"method": "r²SCAN", "program": "dft", "energy_above_hull_meV_per_atom": 0}, "notes_on_the_results": {"notes": ["By their coarse meshes of k-points, the list's energies can be several meV off.", "Spins are parallel out to 2.46 Å, and opposed in half of the Co–Co pairs at 4.31 Å and in none at 4.92 Å. The spins form (001) layers 3.5 Å apart, two up and two down.", "This is the lowest state found from 12 collinear starts. The list's distances and energies, per Co, are from rougher runs with fewer k-points, on the structure relaxed from parallel spins. With the two compared states relaxed and with the full k-points, this state lies 5.0 meV per Co below parallel spins. The list leaves out further states, from +28 up.", "In its magnetic order, a distortion shifts atoms by up to 0.02 Å, which is averaged out in the structure that is given."]}}